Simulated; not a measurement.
{"formula": "BiOF", "space_group": "Pbcm", "property": "relaxed structure and formation energy", "method": {"name": "r²SCAN", "program": "dft", "known_error": "On oxides and halides in our tests, it missed measured formation enthalpies by 0.07 eV per atom and volumes by 1% on average. Its competing phases and elements may have used any of our builds. Put on one zero, their energies agreed within 0.13 meV per atom in nine of ten, but about one magnetic run in fifty ended in another state."}, "notes": ["The values with spin–orbit coupling rest on a further run, with no atom moved. All the others leave it out. In our tests on four compounds of Pb, formation energies lay 0.12 eV per atom below measured enthalpies on average without the coupling, and 0.03 below with it.", "The hull is built from a list of measured and predicted phases of these elements, in the same method. Most of those were relaxed by a learned potential and then loosely by DFT, which in a few left the potential's cell as it was.", "Without spin–orbit coupling, which lowers free atoms of Tl, Pb, Bi and Po, the cohesive energy is too high.", "The formation energy is relative to rhombohedral Bi, O₂ molecules and F₂ molecules.", "With spin–orbit coupling a gap in r²SCAN is usually too narrow, so it needn't be nearer the real one than the gap without."], "values": {"formation_energy_eV_per_atom": -1.946, "energy_above_hull_meV_per_atom": 0, "cohesive_energy_eV_per_atom": 3.95, "band_gap_eV": 3.67, "gap_is_direct": true, "least_direct_gap_eV": 3.67, "density_g_per_cm3": 9.16, "volume_Å3_per_atom": 14.74, "magnetic_order": "none", "formation_energy_with_spin_orbit_eV_per_atom": -1.781, "band_gap_with_spin_orbit_eV": 3.21, "least_direct_gap_with_spin_orbit_eV": 3.21, "dimensions_of_bonding": 3, "is_polar": false, "nearest_neighbours_Å": {"Bi–O": 2.25, "Bi–F": 2.5}, "neighbours": {"Bi": "4 O (2 at 2.25 and 2 at 2.32 Å) and 4 F (1 at 2.50, 1 at 2.78 and 2 at 2.81 Å) [1 more F at 3.15 Å]", "O": "4 Bi (2 at 2.25 and 2 at 2.32 Å)", "F": "4 Bi (1 at 2.50, 1 at 2.78 and 2 at 2.81 Å)"}, "shortest_distances_of_other_pairs_Å": {"Bi–Bi": 3.65}, "lowest_mixture_of_other_formulas": [{"formula": "Bi7O5F11", "space_group": "C2", "share_of_atoms": 0.697, "formation_energy_eV_per_atom": -2.198, "structure_is_from": "the Materials Project"}, {"formula": "Bi2O3", "space_group": "P2_1/c", "share_of_atoms": 0.303, "formation_energy_eV_per_atom": -1.284, "structure_is_from": "the Materials Project"}], "energy_above_that_mixture_meV_per_atom": -25}, "measured": ["Measured on BiOF (P4/nmm): band gap 3.4 eV.", "Measured on BiOF (P4/nmm): band gap 3.64 eV (optical gap).", "Measured on BiOF (P4/nmm): band gap 3.6 eV (approximate value).", "Measured on BiOF (matlockite (PbFCl) type, P4/nmm): band gap 3.6 eV.", "Measured on BiOF (P4/nmm): band gap 3.6 eV (direct).", "Measured on BiOF (zavaritskite, P4/nmm): density 9.21 g/cm³ (calculated from X-ray cell).", "Measured on BiOF (E0_1 type, P4/nmm): density 9.1 g/cm³.", "Measured on BiOF (P4/nmm): volume 14.66 Å³/atom (diffraction).", "Measured on BiOF (P4/nmm): volume 14.57 Å³/atom (diffraction)."], "structure": {"cell": {"a": 6.221, "b": 5.353, "c": 5.312}, "sites": [["Bi", "4d", 0.2064, 0.0156, 0.25], ["O", "4c", 0.9963, 0.25, 0], ["F", "4d", 0.3505, 0.4518, 0.25]], "relaxed_in": "r²SCAN", "before_relaxation": {"source": "a calculated one from the Materials Project", "space_group": "P2_1/c", "cell": {"a": 6.038, "b": 5.773, "c": 5.818, "beta": 98.2}, "sites": [["Bi", "4e", 0.1998, 0.0194, 0.2894], ["O", "4e", 0.0306, 0.7475, 0.0104], ["F", "4e", 0.4392, 0.1839, 0.6352]]}}, "notes_on_the_results": {"notes": ["DFT reaches this structure both by itself and after a learned potential has taken the relaxation's first steps. No distortion of lower symmetry was looked for, except any that an order of spins or orbitals brings, so the crystal may be unstable against one.", "The crystal's relaxation began in space group P2_1/c with 12 atoms in the primitive cell, and ended within 0.03 Å of the higher symmetry of space group Pbcm.", "Through its 4 O and 4 F, Bi shares faces with 2 Bi, edges with 6 Bi, and corners with 6 Bi.", "Another structure of this formula, a measured one (COD 1008842) in space group P4/nmm, lies 2 meV per atom above the crystal, which counts as a tie, and its volume is about 2% smaller.", "No moments survive from a start with parallel spins.", "The band gap is direct, at the zone-boundary point k = (0.5, 0, 0). Here k is in the reciprocal axes of the conventional cell.", "Without spin–orbit coupling, a wide gap in r²SCAN of an oxide of Bi is typically within about 10% of the measured edge of absorption."]}, "run_times": {"relaxation_and_ground_state": ["The learned potential PET-MAD, first guess at the structure, which DFT may not use (12 atoms): 13 s on 4 vCPUs (AMD EPYC).", "r²SCAN single point, 3 runs (12 atoms): from 5 s (36 k-points) to 10 s (48 k-points, spin-polarised) on 4 vCPUs (AMD EPYC), summing to 25 s.", "r²SCAN relaxation, 4 runs (12 atoms): from 8 s (54 k-points, 2 steps) to 20 s (54 k-points, 9 steps) on 4 vCPUs (AMD EPYC), summing to 56 s.", "r²SCAN relaxation (12 atoms, 200 k-points, 2 steps): 8 s on 16 vCPUs (AMD EPYC).", "r²SCAN single point with band energies (12 atoms, 54 k-points, bands at 127 k-points): 6 s on 16 vCPUs (AMD EPYC).", "r²SCAN single point with band energies, 2 runs (12 atoms, 54 k-points): 7 s (bands at 10 k-points) and 10 s (bands at 31 k-points) on 4 vCPUs (AMD EPYC).", "r²SCAN+SOC single point with band energies, 2 runs (12 atoms, 36 k-points): 7 s (bands at 12 k-points) and 18 s (with a search for the band edges over many further k-points) on 16 vCPUs (AMD EPYC).", "Together these used 18 vCPU-minutes."]}}